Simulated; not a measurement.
{"formula": "Rb3LiCo2Br8", "space_group": "P-3m1", "property": "relaxed structure and formation energy", "method": {"name": "r²SCAN+U+rVV10 (U = 2.3 eV on Co)", "program": "dft", "known_error": "On oxides and halides with a U in our tests, it missed measured formation enthalpies by 0.03 eV per atom and volumes by 2% on average. Its competing phases and elements may have used any of our builds. Put on one zero, their energies agreed within 0.13 meV per atom in nine of ten, but about one magnetic run in fifty ended in another state."}, "notes": ["A learned potential took the relaxation's first steps, and DFT finished it. No distortion of lower symmetry was looked for, except any that an order of spins or orbitals brings, so the crystal may be unstable against one.", "The hull is built from a list of measured and predicted phases of these elements, in the same method. Most of those were relaxed by a learned potential and then loosely by DFT, which in a few left the potential's cell as it was.", "The energies of the metals with a U, and of O₂, F₂ and Cl₂, each have a shift that is fitted to measured formation enthalpies.", "A label such as Rb1 counts that element's sites, in the structure's order.", "The formation energy is relative to bcc Rb, bcc Li, Co's fitted energy and solid Br₂.", "Our list of phases has no other structure of this formula, so none was compared.", "Its gap is called direct or indirect in the zone of the magnetic cell, which is twice as large as the crystal's primitive cell and folds its bands.", "In our tests on five chlorides and bromides, the gap in r²SCAN with a U was up to 1.5 eV too narrow.", "r²SCAN+U+rVV10 can choose the wrong magnetic order, or give one to a crystal that really has none."], "caution": "Some of these results are doubtful; see the notes after them.", "structure": {"cell": {"a": 7.431, "c": 9.44}, "sites": [["Rb", "1a", 0, 0, 0], ["Rb", "2d", "1/3", "2/3", 0.3806], ["Li", "1b", 0, 0, 0.5], ["Co", "2d", "1/3", "2/3", 0.7865], ["Br", "2d", "1/3", "2/3", 0.0362], ["Br", "6i", 0.1622, 0.8378, 0.682]], "relaxed_in": "r²SCAN+U+rVV10 (U = 2.3 eV on Co)", "before_relaxation": {"source": "a calculated one from the Alexandria database", "space_group": "P-3m1", "cell": {"a": 7.612, "c": 9.66}, "sites": [["Rb", "1a", 0, 0, 0], ["Rb", "2d", "1/3", "2/3", 0.3666], ["Li", "1b", 0, 0, 0.5], ["Co", "2d", "1/3", "2/3", 0.7738], ["Br", "2d", "1/3", "2/3", 0.0168], ["Br", "6i", 0.1642, 0.8358, 0.6793]]}}, "values": {"formation_energy_eV_per_atom": -1.381, "energy_above_hull_meV_per_atom": 34, "band_gap_eV": 3.1, "gap_is_direct": false, "least_direct_gap_eV": 3.13, "density_g_per_cm3": 3.75, "volume_Å3_per_atom": 32.25, "magnetic_order": "antiferromagnetic", "kind_of_order_is_decided_in_this_method": true, "net_moment_μB_per_formula_unit": 0.0, "dimensions_of_bonding": 3, "is_polar": false, "nearest_neighbours_Å": {"Co–Br": 2.36, "Li–Br": 2.7, "Rb–Br": 3.25}, "neighbours": {"Rb1": "12 Br (6 at 3.66 and 6 at 4.30 Å) [distorted RbBr₁₂ icosahedron]", "Rb2": "10 Br (1 at 3.25, 3 at 3.60 and 6 at 3.76 Å)", "Li": "6 Br at 2.70 Å [LiBr₆ octahedron, angles 84 to 96°]", "Co": "4 Br (1 at 2.36 and 3 at 2.41 Å) [CoBr₄ tetrahedron, angles 104 to 114°]", "Br1": "1 Co at 2.36 Å and 4 Rb (1 at 3.25 and 3 at 4.30 Å)", "Br2": "1 Co at 2.41 Å, 1 Li at 2.70 Å and 4 Rb (1 at 3.60, 1 at 3.66 and 2 at 3.76 Å)"}, "shortest_distances_of_other_pairs_Å": {"Rb–Co": 3.83}, "lowest_mixture_of_other_formulas": [{"formula": "Rb2CoBr4", "space_group": "P2_1/m", "share_of_atoms": 0.75, "formation_energy_eV_per_atom": -1.459, "structure_is_by_analogy": true}, {"formula": "LiBr", "space_group": "Fm-3m", "share_of_atoms": 0.143, "formation_energy_eV_per_atom": -1.736, "structure_is_from": "the Materials Project"}, {"formula": "CoBr2", "space_group": "P-3m1", "share_of_atoms": 0.107, "formation_energy_eV_per_atom": -0.68}], "energy_above_that_mixture_meV_per_atom": 34}, "notes_on_the_results": {"notes": ["Through its 6 Br, Li shares corners with 6 Co. Through its 4 Br, Co shares corners with 3 Li. That count leaves out Rb.", "Occupations of the d shells' natural orbitals, out of 1 for each spin, with U = 2.3 eV on Co: Co, majority 1.00 × 5 and minority 0.99 × 2, 0.12 × 3.", "The electrons with a U may settle in several states, and this is the lowest that a search found in this cell."]}, "run_times": {"relaxation_and_ground_state": ["The learned potential PET-OMat, first guess at the structure, which DFT may not use (14 atoms): 10 s on 4 vCPUs (AMD EPYC).", "r²SCAN+U+rVV10 single point, 10 runs: from 11 s (14 atoms, 18 k-points, light settings) to 34 s (14 atoms, 48 k-points, spin-polarised, light settings) on 4 vCPUs (Intel Xeon), summing to 3.8 min.", "r²SCAN+U+rVV10 single point, 9 runs (spin-polarised): from 12 s (28 atoms, 18 k-points, light settings) to 52 s (28 atoms, 72 k-points) on 16 vCPUs (Intel Xeon), summing to 3.4 min.", "r²SCAN+U+rVV10 search for the lowest filling of the orbitals, 2 runs (spin-polarised, light settings): 77 s (28 atoms, 4 k-points) and 2.4 min (14 atoms, 9 k-points) on 4 vCPUs (Intel Xeon).", "r²SCAN+U+rVV10 relaxation (14 atoms, 18 k-points, spin-polarised, 6 steps): 24 s on 16 vCPUs (Intel Xeon).", "r²SCAN+U+rVV10 single point with band energies, 2 runs (28 atoms, 72 k-points, spin-polarised): 83 s (bands at 31 k-points) and 2.1 min (bands at 59 k-points) on 16 vCPUs (Intel Xeon).", "Together these used 2.4 vCPU-hours."]}}